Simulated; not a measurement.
{"formula": "SrLaON", "space_group": "Pbcm", "property": "relaxed structure and formation energy", "method": {"name": "r²SCAN", "program": "dft", "known_error": "On compounds other than oxides and halides in our tests, it missed measured formation enthalpies by 0.06 eV per atom and volumes by 1.6% on average. Its competing phases and elements may have used any of our builds. Put on one zero, their energies agreed within 0.13 meV per atom in nine of ten, but about one magnetic run in fifty ended in another state."}, "notes": ["The hull is built from a list of measured and predicted phases of these elements, in the same method. Most of those were relaxed by a learned potential and then loosely by DFT, which in a few left the potential's cell as it was.", "The crystal's relaxation began in space group Pca2_1 with 16 atoms in the primitive cell, and ended within 0.03 Å of the higher symmetry of space group Pbcm.", "Our list of phases has no other structure of this formula, so none was compared.", "The gap in r²SCAN is typically 20 to 30% too narrow, by our tests."], "values": {"formation_energy_eV_per_atom": -2.18, "energy_above_hull_meV_per_atom": 74, "cohesive_energy_eV_per_atom": 5.52, "band_gap_eV": 1.36, "gap_is_direct": true, "least_direct_gap_eV": 1.36, "density_g_per_cm3": 5.08, "volume_Å3_per_atom": 20.97, "magnetic_order": "none", "dimensions_of_bonding": 3, "is_polar": false, "nearest_neighbours_Å": {"La–N": 2.44, "La–O": 2.46, "Sr–O": 2.47}, "neighbours": {"Sr": "4 O (2 at 2.47 and 2 at 2.63 Å) and 1 N at 2.59 Å [SrO₄N trigonal bipyramid]", "La": "4 N (1 at 2.44, 1 at 2.46 and 2 at 2.63 Å) and 1 O at 2.46 Å [LaN₄O trigonal bipyramid]", "O": "1 La at 2.46 Å and 4 Sr (2 at 2.47 and 2 at 2.63 Å)", "N": "4 La (1 at 2.44, 1 at 2.46 and 2 at 2.63 Å) and 1 Sr at 2.59 Å"}, "shortest_distances_of_other_pairs_Å": {"Sr–Sr": 3.59, "Sr–La": 3.61, "La–La": 3.62}, "lowest_mixture_of_other_formulas": [{"formula": "LaN", "space_group": "I4mm", "share_of_atoms": 0.5, "formation_energy_eV_per_atom": -1.531, "structure_is_from": "our own calculations"}, {"formula": "SrO", "space_group": "Fm-3m", "share_of_atoms": 0.5, "formation_energy_eV_per_atom": -2.976, "structure_is_from": "the Materials Project"}], "energy_above_that_mixture_meV_per_atom": 74}, "structure": {"cell": {"a": 8.695, "b": 7.348, "c": 5.251}, "sites": [["Sr", "4d", 0.1231, 0.0837, 0.25], ["La", "4d", 0.3729, 0.5777, 0.25], ["O", "4d", 0.1243, 0.4193, 0.25], ["N", "4d", 0.3827, 0.9103, 0.25]], "relaxed_in": "r²SCAN", "before_relaxation": {"source": "a calculated one from the Open Quantum Materials Database", "space_group": "Pca2_1", "cell": {"a": 7.173, "b": 8.484, "c": 5.556}, "sites": [["Sr", "4a", 0.0827, 0.125, 0], ["La", "4a", 0.0791, 0.6256, 0.0028], ["O", "4a", 0.0792, 0.1265, 0.453], ["N", "4a", 0.0885, 0.6179, 0.4425]]}}, "notes_on_the_results": {"notes": ["DFT reaches this structure both by itself and after a learned potential has taken the relaxation's first steps. No distortion of lower symmetry was looked for, except any that an order of spins or orbitals brings, so the crystal may be unstable against one.", "Through its 4 O and 1 N, Sr shares edges with 4 Sr and 2 La, and corners with 4 Sr (Sr–O–Sr 119 to 179°) and 4 La. Through its 1 O and 4 N, La shares edges with 2 Sr and 4 La, and corners with 4 Sr and 4 La (La–N–La 122 to 175°).", "The formation energy is relative to fcc Sr (ferromagnetic in r²SCAN, unlike the real metal; the moments lower that metal by about 8 meV per Sr atom), double hcp La, O₂ molecules and N₂ molecules.", "The LaN in the mixture lies 12 meV per atom below a measured form, which is in space group Fm-3m (COD 1537959).", "No moments survive from a start with parallel spins.", "The band gap is direct, at Γ."]}, "run_times": {"relaxation_and_ground_state": ["The learned potential PET-MAD, first guess at the structure, which DFT may not use (16 atoms): 18 s on 4 vCPUs (AMD EPYC).", "r²SCAN single point, 2 runs (16 atoms, spin-polarised): 29 s (36 k-points) and 30 s (45 k-points) on 4 vCPUs (AMD EPYC).", "r²SCAN relaxation, 3 runs (16 atoms): from 10 s (45 k-points, 4 steps) to 14 s (45 k-points, 7 steps) on 16 vCPUs (AMD EPYC), summing to 36 s.", "r²SCAN relaxation (16 atoms, 24 k-points, 6 steps): 26 s on 4 vCPUs (AMD EPYC).", "r²SCAN single point with band energies (16 atoms, 45 k-points, bands at 55 k-points): 15 s on 16 vCPUs (AMD EPYC).", "r²SCAN single point with band energies (16 atoms, 45 k-points, bands at 9 k-points): 15 s on 4 vCPUs (AMD EPYC).", "Together these used 21 vCPU-minutes."]}}